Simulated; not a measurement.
{"formula": "Rb3DyTm2O6", "space_group": "C2/m", "property": "band gap", "method": {"name": "HSE06, without phonons or spin–orbit coupling", "program": "our DFT code", "known_error": "In our tests on crystals other than halides to which it gave 4 to 6 eV, HSE06 missed 14 measured band gaps by 0.4 eV on average, nearly always too narrow, and 28 edges of absorption by as much, either way."}, "notes": ["HSE06's band edges were sought on its k-mesh, at points where the ground state's bands lie at or near their edges, and where its own levels pointed to a narrower gap. So a place that symmetry doesn't fix is usually taken from those bands, and is only rough.", "Real 4f levels can lie within the gap, and absorb light below it.", "Coordinates of k are in the reciprocal axes of the conventional cell.", "The remaining notes are on the crystal's structure and ground state.", "Dy and Tm are calculated as trivalent, with their 4f electrons held in the core, so those moments and levels are left out. Their PAW files are pslibrary's, regenerated with an added f projector that was set by agreement with VASP.", "Tm's empty 4f level may really lie below the conduction band, and narrow the gap."], "values": {"band_gap_eV": 5.12, "gap_type": "indirect", "valence_top_at": "Γ", "conduction_bottom_at": "zone-boundary point k = (0, 1, 0)", "least_direct_gap_eV": 5.22, "least_direct_gap_at": "near k = (0.5, 0.41, −0.5)"}, "structure": {"cell": {"a": 5.948, "b": 10.303, "c": 6.788, "beta": 106.98}, "sites": [["Rb", "2a", 0, 0, 0], ["Rb", "4g", 0, 0.3331, 0], ["Dy", "2d", 0, 0.5, 0.5], ["Tm", "4h", 0, 0.1667, 0.5], ["O", "4i", 0.2202, 0, 0.6739], ["O", "8j", 0.2269, 0.3311, 0.674]], "relaxed_in": "r²SCAN", "starting_structure": "a calculated one from the Alexandria database"}, "ground_state": {"method": "r²SCAN", "program": "our DFT code", "energy_above_hull_meV_per_atom": 1, "band_gap_eV": 4.13, "magnetic_order_without_4f_moments": "none"}, "run_times": {"this_property": ["Our DFT code, HSE06 single point with band energies (12 atoms, 30 k-points, bands at 8 k-points): 64 s on 16 vCPUs (AMD EPYC)."]}}